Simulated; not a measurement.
{"formula": "Rb4SiTe4", "space_group": "P4_2/nmc", "property": "relaxed structure and formation energy", "method": {"name": "r²SCAN+rVV10", "program": "dft", "known_error": "On compounds with a large volume per atom in our tests, it missed measured formation enthalpies by 0.06 eV per atom and volumes by 1.7% on average. Its competing phases and elements may have used any of our builds. Put on one zero, their energies agreed within 0.13 meV per atom in nine of ten, but about one magnetic run in fifty ended in another state."}, "notes": ["A learned potential took the relaxation's first steps, and DFT finished it. No distortion of lower symmetry was looked for, except any that an order of spins or orbitals brings, so the crystal may be unstable against one.", "The values with spin–orbit coupling rest on a further run, with no atom moved. All the others leave it out.", "The hull is built from a list of measured and predicted phases of these elements, in the same method. Most of those were relaxed by a learned potential and then loosely by DFT, which in a few left the potential's cell as it was.", "The formation energy is relative to bcc Rb, diamond Si and trigonal Te.", "The gap in r²SCAN+rVV10 is typically 20 to 30% too narrow, by our tests.", "With spin–orbit coupling a gap in r²SCAN+rVV10 is usually too narrow, so it needn't be nearer the real one than the gap without."], "structure": {"origin_choice": 2, "cell": {"a": 10.085, "c": 7.509}, "sites": [["Rb", "8g", 0.25, 0.0218, 0.5808], ["Si", "2a", 0.75, 0.25, 0.75], ["Te", "8g", 0.25, 0.5394, 0.0667]], "relaxed_in": "r²SCAN+rVV10", "before_relaxation": {"source": "a calculated one from the Alexandria database", "space_group": "P4_2/nmc", "origin_choice": 2, "cell": {"a": 10.253, "c": 7.712}, "sites": [["Rb", "8g", 0.25, 0.0189, 0.5832], ["Si", "2a", 0.75, 0.25, 0.75], ["Te", "8g", 0.25, 0.5413, 0.0692]]}}, "values": {"formation_energy_eV_per_atom": -0.984, "energy_above_hull_meV_per_atom": 19, "cohesive_energy_eV_per_atom": 3.0, "band_gap_eV": 1.97, "gap_is_direct": false, "least_direct_gap_eV": 2.01, "density_g_per_cm3": 3.83, "volume_Å3_per_atom": 42.43, "magnetic_order": "none", "formation_energy_with_spin_orbit_eV_per_atom": -0.979, "band_gap_with_spin_orbit_eV": 1.86, "least_direct_gap_with_spin_orbit_eV": 1.9, "dimensions_of_bonding": 3, "is_polar": false, "nearest_neighbours_Å": {"Si–Te": 2.53, "Rb–Te": 3.64}, "neighbours": {"Rb": "6 Te at 3.64 to 3.91 Å and 1 Si at 3.70 Å [RbTe₆ octahedron, angles 65 to 103°]", "Si": "4 Te at 2.53 Å [SiTe₄ tetrahedron, angles 107 to 114°]", "Te": "1 Si at 2.53 Å and 6 Rb at 3.64 to 3.91 Å"}, "lowest_mixture_of_other_formulas": [{"formula": "Rb3SiTe3", "space_group": "C2/m", "share_of_atoms": 0.778, "formation_energy_eV_per_atom": -0.982, "structure_is_by_analogy": true}, {"formula": "Rb2Te2", "space_group": "Pbam", "share_of_atoms": 0.222, "formation_energy_eV_per_atom": -1.033, "structure_is_from": "the Materials Project"}], "energy_above_that_mixture_meV_per_atom": 10}, "notes_on_the_results": {"notes": ["The crystal lies 19 meV per atom above another structure of this formula, one built by analogy with a form of Cs₄SiTe₄, in space group P-43n. That structure has a formation energy of −1.003 eV per atom and 42.7 Å³ per atom, and is listed with 72 atoms in its primitive cell. On its own mesh of k-points, that structure's gap is 2.4 eV in r²SCAN+rVV10.", "The relaxed crystal is itself among the listed phases, one from Alexandria.", "No moments survive from a start with parallel spins.", "The band gap is indirect, from Γ to a point near k = (0, 0, 0.33). At their nearest, the two edges' k-points lie 0.28 Å⁻¹ apart. The least direct gap lies at a point near k = (0, 0, 0.25). Here k is in the reciprocal axes of the conventional cell."]}, "run_times": {"relaxation_and_ground_state": ["The learned potential PET-MAD, first guess at the structure, which DFT may not use (18 atoms): 22 s on 4 vCPUs (AMD EPYC).", "r²SCAN+rVV10 single point, 2 runs (18 atoms): 8 s (8 k-points) and 46 s (3×3×3 k-mesh, spin-polarised) on 4 vCPUs.", "r²SCAN+rVV10 relaxation, 2 runs (18 atoms): 20 s (54 k-points, 2 steps) and 26 s (3×3×3 k-mesh, 5 steps) on 4 vCPUs.", "r²SCAN+rVV10 single point with band energies, 2 runs (18 atoms, 3×3×3 k-mesh): 24 s (bands at 32 k-points) and 24 s (bands at 24 k-points) on 4 vCPUs (AMD EPYC 9R45).", "r²SCAN+rVV10+SOC single point with band energies (18 atoms, 8 k-points, bands at 14 k-points): 62 s on 4 vCPUs (Intel Xeon 6975P-C).", "r²SCAN+rVV10+SOC single point with band energies (18 atoms, 8 k-points, with a search for the band edges over many further k-points): 19 s on 16 vCPUs (AMD EPYC).", "Together these used 21 vCPU-minutes."]}}